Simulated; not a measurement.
{"subject": "Segregation of Al to the coincidence interface of Cu(111) with Mo(110)", "series": ["Guests at the coincidence interface of Cu(111) with Mo(110), in which the guest changes", "Al at the interfaces of Cu (fcc), in which the other material or the faces that meet changes"], "method": "Plane-wave PAW r²SCAN, at a cutoff of 450 eV, with no spin–orbit coupling, zero-point energy or entropy. The periodic cell has 184 sites and one guest for every 1.11 nm² of the interface, 8.8 Å from its images. Its size is fixed, and its second interface, whose atoms are held, is 12.6 Å away across the Cu. The learned potential PET-MAD proposed forms at the interface from 27 starts. r²SCAN relaxed 7 of those forms, mostly the likeliest to be lowest. The perfect crystal, in a cell of 108 sites, was searched likewise. The starts had the guest both on sites and in holes, and an atom that it replaces goes to the perfect crystal. A guest beside a vacancy wasn't tried, and a large one may lie lower there. Nor was it tried on the sites of the Mo or inside that, where it may lie lower. Relaxations ran to 0.015 eV/Å, looser than the program's default, on 3 k-points with a Gaussian smearing of 0.25 eV. Each energy is a single point on 24 k-points, at a smearing of 0.15 eV, with a search for lower electronic states, extrapolated to no smearing. In those the program solves a few k-points and interpolates to the rest, which isn't its default, and the search's trials take a coarser mesh. The other cells' meshes are about as dense. The other methods are such single points on r²SCAN's lowest structures, scaled to their own volume of Cu: PBEsol (360 eV, lengths × 0.9964) and RPBE (360 eV, lengths × 1.0269). Neighbours are an element's atoms up to 1.25 times as far as its nearest. A segregation energy is a form's energy less that of the guest's lowest form in the perfect crystal, so a negative one means that the interface binds it. Whether the guest would dissolve or precipitate isn't tested.", "known_errors": "In our tests on 6 cases at interfaces, twice the area moved the lowest segregation energy by 0.04 eV on average (8% of the mean size, and at most 0.11 eV), and the change in the work of separation by 0.07 eV on average (8% of the mean size, and at most 0.18 eV). Harder searches on other potentials found a form over 0.05 eV lower, in the bulk or at the interface, in none of 20 random cases, and on the faces in 4 of 20. None of those tests had a compound wire or SiO2. ", "lab_check": "Too few measurements could be compared to pass or fail our segregation energies at interfaces. Against the only one, a loosely measured enthalpy at Al's interface with Al₂O₃, r²SCAN bound the guest too weakly, by 57% of the measured size.", "clean_interface": {"method": "r²SCAN", "surface_cells_of_wire_and_partner": [10, 8], "angle_between_their_shortest_lattice_vectors_deg": 5.3, "wire_strain_percent": 0, "partner_principal_strains_percent": [0.3, -1.7], "wire_thickness_A": 12.6, "partner_thickness_A": 9.0, "wire_atoms_in_a_full_layer": 20, "wire_atoms_added_at_the_interface": 0, "wires_outer_layers": [{"atoms": 20, "spacing_from_the_partners_first_layer_A": 2.26}], "pairs_across_the_interface": {"Cu-Mo": {"shortest_A": 2.63, "within_3.43_A": {"pairs_per_nm2": 54.2, "mean_A": 2.83}}}, "work_of_separation_J_m2": 3.59, "work_of_parting_one_layer_within_the_wire_J_m2": 3.09, "found_by": "learned potentials' searches over translations and the number of the wire's atoms, with the lowest forms relaxed in r²SCAN. The orientation and termination were chosen, and the interface was kept sharp."}, "in_the_perfect_crystal": [{"form": "in place of Cu", "r²SCAN": {"site_without_the_guest": {"neighbours": "12 Cu at a mean 2.53 Å", "Voronoi_volume_A3": 11.4}, "guest_to_neighbours_A": {"Cu": [2.54, 2.54, 2.54, 2.54, 2.54, 2.54, 2.54, 2.54, 2.54, 2.54, 2.55, 2.55]}, "guest_Voronoi_volume_A3": 11.7, "largest_move_of_the_host_A": 0.02, "guest_Bader_charge_e": 1.75}}], "at_the_interface": [{"form": "in place of Cu, 1.1 Å from the plane", "such_places_per_nm2": 1.81, "r²SCAN": {"site_without_the_guest": {"neighbours": "9 Cu at a mean 2.55 Å and 3 Mo at a mean 2.76 Å", "Voronoi_volume_A3": 12.5}, "guest_to_neighbours_A": {"Cu": [2.5, 2.5, 2.53, 2.53, 2.56, 2.56, 2.6, 2.6, 2.69], "Mo": [2.68, 2.86, 2.86]}, "guest_Voronoi_volume_A3": 12.7, "largest_move_of_the_host_A": 0.04, "guest_Bader_charge_e": 1.57, "segregation_energy_eV": -0.23}}, {"form": "in place of Cu, 1.1 Å from the plane", "such_places_per_nm2": 3.61, "r²SCAN": {"site_without_the_guest": {"neighbours": "9 Cu at a mean 2.54 Å and 3 Mo at a mean 2.79 Å", "Voronoi_volume_A3": 12.4}, "guest_to_neighbours_A": {"Cu": [2.44, 2.52, 2.52, 2.54, 2.54, 2.56, 2.57, 2.65, 2.67], "Mo": [2.68, 2.77, 3.0]}, "guest_Voronoi_volume_A3": 12.6, "largest_move_of_the_host_A": 0.09, "guest_Bader_charge_e": 1.59, "segregation_energy_eV": -0.2}}, {"form": "in place of Cu, 1.1 Å from the plane (the roomiest site)", "such_places_per_nm2": 1.81, "r²SCAN": {"site_without_the_guest": {"neighbours": "9 Cu at a mean 2.55 Å and 3 Mo at a mean 2.77 Å", "Voronoi_volume_A3": 12.5}, "guest_to_neighbours_A": {"Cu": [2.5, 2.5, 2.51, 2.57, 2.57, 2.6, 2.6, 2.64, 2.64], "Mo": [2.7, 2.86, 2.86]}, "guest_Voronoi_volume_A3": 12.8, "largest_move_of_the_host_A": 0.07, "guest_Bader_charge_e": 1.54, "segregation_energy_eV": -0.19}}, {"form": "in place of Cu, 1.1 Å from the plane", "such_places_per_nm2": 3.61, "r²SCAN": {"site_without_the_guest": {"neighbours": "9 Cu at a mean 2.54 Å and 3 Mo at a mean 2.81 Å", "Voronoi_volume_A3": 12.4}, "guest_to_neighbours_A": {"Cu": [2.45, 2.51, 2.54, 2.54, 2.56, 2.58, 2.61, 2.62, 2.64], "Mo": [2.7, 2.77, 3.02]}, "guest_Voronoi_volume_A3": 12.7, "largest_move_of_the_host_A": 0.11, "guest_Bader_charge_e": 1.57, "segregation_energy_eV": -0.17}}, {"form": "in place of Cu, 1.2 Å from the plane", "such_places_per_nm2": 3.61, "r²SCAN": {"site_without_the_guest": {"neighbours": "9 Cu at a mean 2.53 Å and 2 Mo at a mean 2.66 Å", "Voronoi_volume_A3": 12.2}, "guest_to_neighbours_A": {"Cu": [2.42, 2.47, 2.51, 2.51, 2.53, 2.56, 2.6, 2.62, 2.66], "Mo": [2.68, 2.73, 3.27]}, "guest_Voronoi_volume_A3": 12.5, "largest_move_of_the_host_A": 0.1, "guest_Bader_charge_e": 1.62, "segregation_energy_eV": -0.14}}, {"form": "in place of Cu, 1.2 Å from the plane", "such_places_per_nm2": 3.61, "r²SCAN": {"site_without_the_guest": {"neighbours": "9 Cu at a mean 2.52 Å and 2 Mo at a mean 2.67 Å", "Voronoi_volume_A3": 12.2}, "guest_to_neighbours_A": {"Cu": [2.42, 2.47, 2.52, 2.53, 2.54, 2.56, 2.57, 2.62, 2.66], "Mo": [2.7, 2.71, 3.32]}, "guest_Voronoi_volume_A3": 12.5, "largest_move_of_the_host_A": 0.11, "guest_Bader_charge_e": 1.61, "segregation_energy_eV": -0.13}}, {"form": "in place of Cu, 3.2 Å from the plane (the tightest site)", "such_places_per_nm2": 3.61, "r²SCAN": {"site_without_the_guest": {"neighbours": "12 Cu at a mean 2.53 Å", "Voronoi_volume_A3": 11.4}, "guest_to_neighbours_A": {"Cu": [2.51, 2.51, 2.52, 2.52, 2.54, 2.54, 2.55, 2.55, 2.56, 2.57, 2.57, 2.63]}, "guest_Voronoi_volume_A3": 11.7, "largest_move_of_the_host_A": 0.06, "guest_Bader_charge_e": 1.74, "segregation_energy_eV": 0.03}}], "lowest_form": {"segregation_energy_eV": {"r²SCAN": -0.23, "PBEsol": -0.17, "RPBE": -0.23}, "agreement": "The methods agree on the sign. In r²SCAN, PBEsol and RPBE the interface binds the guest. They span 0.06 eV, or 26% of the largest."}, "cohesion": {"method": "The cell is parted between its two materials by 13 Å of vacuum, with a dipole correction, and relaxed. The change in the work of separation is the guest's energy on the faces less that in its lowest form at the interface (Rice and Wang's measure), so a positive one strengthens it and a negative one embrittles it. This is ideal brittle parting, with no plasticity, and it matters only as far as the guest gathers there. r²SCAN relaxed 3 of the potential's forms on the faces. The two materials stay joined at the cell's second interface.", "lab_check": "This sort missed its lab check, of the sign of a guest's effect on adhesion. With the guest in the lowest form that counted on either face, r²SCAN (in some cases r²SCAN+rVV10) had the right sign in 12 of 13 cases where it lowers a measured adhesion, and in 6 of 11 where it raises one (3 of 11 before we found values on oxides' faces unsound, and stopped counting them). With the guest kept on the wire's face those were 9 of 13 and 9 of 11. Most of the measurements are loose, and a bare face can be far more reactive than a real one.", "doubts": ["Some of these results are doubtful; see the notes after them."], "with_the_guest_on_the_face_of_the_wire": {"form": "in place of Cu, 0.1 Å beyond the outermost plane of the face of Cu", "r²SCAN": {"site_without_the_guest": {"neighbours": "9 Cu at a mean 2.52 Å"}, "guest_to_neighbours_A": {"Cu": [2.54, 2.54, 2.54, 2.54, 2.54, 2.54, 2.63, 2.63, 2.63]}, "largest_move_of_the_host_A": 0.03, "guest_Bader_charge_e": 1.36, "change_in_work_function_eV": 0.01, "segregation_energy_eV": -0.18}, "change_in_work_of_separation_eV_per_guest": {"r²SCAN": 0.05, "PBEsol": -0.01, "RPBE": 0.2}, "at_this_coverage": {"r²SCAN": {"J_m2": 0.01, "percent_of_the_clean_work": 0.2}}, "agreement": "In RPBE it raises the work of separation of the interface. In r²SCAN and PBEsol the value is within 0.05 eV of zero. They span 0.21 eV, or 105% of the largest."}, "with_the_guest_on_the_face_of_the_other_material": {"form": "added, 1.9 Å beyond the outermost plane of the face of Mo", "r²SCAN": {"guest_to_neighbours_A": {"Mo": [2.55, 2.55, 2.86, 2.86]}, "largest_move_of_the_host_A": 0.1, "guest_Bader_charge_e": 0.56, "change_in_work_function_eV": -0.12, "segregation_energy_eV": 0.35}, "change_in_work_of_separation_eV_per_guest": {"r²SCAN": 0.58, "PBEsol": 0.55, "RPBE": 0.57}, "at_this_coverage": {"r²SCAN": {"J_m2": 0.08, "percent_of_the_clean_work": 2.3}}, "agreement": "The methods agree on the sign. In r²SCAN, PBEsol and RPBE it raises the work of this parting, which isn't the easiest. They span 0.03 eV, or 5% of the largest."}, "notes_on_the_results": {"doubts": ["The clean Cu parts more easily within itself, so this isn't where the joint would break, and its own atoms may also gain by staying on the other face."]}}, "structure": {"about": "The lowest form at the interface, relaxed in r²SCAN, in Å, from the guest outwards. The interface is normal to z.", "cell": [[0.0, 8.758, 0.0], [-12.641, 0.0, 0.0], [0.0, 0.836, 21.565]], "atoms": "Al 0.00 0.00 0.00; Cu 1.29 2.14 -0.01; Cu -1.30 2.14 -0.01; Cu 1.28 0.49 -2.12; Cu -1.28 0.49 -2.12; Cu 2.55 -0.19 -0.08; Cu -2.55 -0.19 -0.08; Cu -1.28 -2.27 -0.02; Cu 1.28 -2.27 -0.02; Mo 0.00 -1.43 2.27; Cu 0.00 -1.69 -2.10; Mo -1.59 0.78 2.24; Mo 1.59 0.78 2.24; Cu 0.00 2.69 -2.09; Mo 0.00 2.95 2.24; Cu 2.55 -1.74 -2.14; Cu -2.55 -1.74 -2.14; Mo -3.16 -1.38 2.21; Mo 3.16 -1.37 2.21; Cu 3.79 1.84 -0.10; Cu -3.80 1.84 -0.10; Cu 2.55 2.64 -2.14; Cu -2.55 2.64 -2.14; Cu 0.00 1.18 -4.17; Cu 0.00 4.36 0.02; Cu 3.82 0.40 -2.16; Cu -3.83 0.40 -2.16; Cu 1.26 -1.02 -4.17; Cu -1.27 -1.02 -4.17; Mo 1.58 -3.61 2.23; Mo -1.58 -3.61 2.23; Mo 0.00 0.80 4.46; Cu 3.79 -2.53 -0.09; Cu -3.79 -2.53 -0.10; Cu 1.27 -3.89 -2.10; Cu -1.27 -3.89 -2.10; Mo -3.17 3.01 2.20; Mo 3.17 3.01 2.20; Cu 2.54 4.19 -0.08; Cu -2.55 4.19 -0.08; Mo 1.58 -1.39 4.45; Mo -1.59 -1.39 4.45; Cu 2.53 1.16 -4.19; Cu -2.54 1.16 -4.19; Cu 5.05 -0.47 -0.05; Cu -5.05 -0.47 -0.05; Cu 0.00 -3.20 -4.16; Mo -4.73 0.86 2.20; Mo 4.74 0.87 2.21; Cu 1.26 3.36 -4.17; Cu -1.27 3.36 -4.17; Mo 3.16 0.83 4.43; Mo -3.16 0.83 4.43; Mo 1.58 2.99 4.45; Mo -1.59 2.99 4.45; Mo 0.00 -3.59 4.45; Cu 3.80 -1.06 -4.22; Cu -3.80 -1.06 -4.22; Cu 5.07 -1.83 -2.16; Cu -5.08 -1.83 -2.16; Cu 2.53 -3.23 -4.19; Cu -2.54 -3.23 -4.19; Cu 3.82 -3.98 -2.16; Cu -3.82 -3.98 -2.16; Cu 5.07 2.55 -2.16; Cu -5.08 2.55 -2.16; Cu -0.01 -0.29 -6.23; Mo -4.74 -3.52 2.21; Mo 4.75 -3.51 2.21; Cu 5.04 3.91 -0.05; Cu -5.05 3.91 -0.05; Mo 3.16 -3.56 4.43; Mo -3.16 -3.56 4.44; Cu 6.32 1.67 -0.02; Cu 3.80 3.32 -4.22; Cu -3.81 3.32 -4.22; Mo 4.74 -1.34 4.43; Mo -4.74 -1.34 4.43; Cu 1.25 1.90 -6.23; Cu -1.27 1.90 -6.24; Cu 6.32 0.35 -2.15; Cu 5.06 1.12 -4.23; Cu -5.07 1.12 -4.23; Cu 2.51 -0.31 -6.25; Cu -2.53 -0.31 -6.25; Cu 1.25 -2.48 -6.23; Mo -6.32 -1.31 2.22; Cu -1.26 -2.48 -6.23; Mo 0.00 -1.39 6.69; Cu 6.32 -2.71 -0.02; Mo 1.58 0.81 6.69; Mo -1.59 0.81 6.68; Mo 4.74 3.04 4.43; Mo -4.74 3.04 4.43; Mo 0.00 2.99 6.69; Cu 5.06 -3.26 -4.23; Cu -5.07 -3.26 -4.23; Mo -6.32 3.07 2.22; Cu -0.01 4.09 -6.23; Mo 3.16 -1.36 6.68; Mo -3.17 -1.36 6.68; Cu 3.78 1.86 -6.28; Cu -3.80 1.86 -6.28; Cu 6.32 -1.07 -4.23; Mo 1.58 -3.57 6.69; Cu 3.78 -2.52 -6.27; Mo -1.59 -3.57 6.69; Cu -3.80 -2.52 -6.27; Mo 6.32 0.86 4.43; Cu 6.32 -4.03 -2.15; Cu 2.51 4.07 -6.25; Cu -2.53 4.07 -6.25; Mo 3.16 3.02 6.68; Mo -3.16 3.02 6.68; Cu 5.05 -0.35 -6.30; Cu -5.06 -0.35 -6.30; Mo 4.73 0.86 6.67; Mo -4.74 0.86 6.67; Cu 6.32 3.31 -4.23; Cu 1.24 0.47 -8.30; Cu -1.26 0.47 -8.30; Mo 6.32 -3.52 4.43; Cu -0.01 -1.71 -8.31; Cu -0.01 2.67 -8.31; Cu 2.49 -1.76 -8.30; Cu -2.51 -1.76 -8.30; Mo 4.73 -3.52 6.67; Mo -4.74 -3.52 6.67; Mo -0.01 0.77 8.89; Cu 5.05 4.03 -6.30; Cu -5.06 4.03 -6.30; Cu 2.49 2.62 -8.30; Cu -2.51 2.62 -8.30; Cu 6.31 1.84 -6.31; Cu 3.77 0.37 -8.33; Mo 1.57 -1.40 8.90; Mo -1.59 -1.40 8.90; Cu -3.78 0.37 -8.33; Cu 1.24 -3.91 -8.30; Cu -1.26 -3.91 -8.30; Mo 6.32 -1.32 6.66; Cu 6.31 -2.54 -6.30; Mo 3.15 0.84 8.91; Mo -3.17 0.84 8.91; Mo 1.57 2.98 8.90; Mo -1.59 2.98 8.90; Mo -0.01 -3.60 8.89; Mo 6.32 3.05 6.66; Cu 5.04 -1.86 -8.36; Cu -5.06 -1.86 -8.36; Cu 3.76 -4.00 -8.33; Cu -3.78 -4.00 -8.33; Cu 5.04 2.52 -8.36; Mo 3.15 -3.54 8.91; Cu -5.06 2.52 -8.36; Mo -3.17 -3.54 8.91; Mo 4.73 -1.31 8.88; Mo -4.75 -1.31 8.88; Cu 6.31 0.32 -8.38; Cu 1.26 -0.89 -10.40; Mo 4.73 3.07 8.88; Cu -1.29 -0.89 -10.40; Cu -0.01 1.34 -10.44; Mo -4.75 3.07 8.88; Cu 2.52 1.17 -10.36; Cu -2.54 1.17 -10.36; Cu -0.01 -3.03 -10.44; Mo 6.31 0.90 8.87; Cu 1.26 3.49 -10.40; Cu -1.29 3.49 -10.40; Cu 3.77 -1.18 -10.38; Cu -3.79 -1.18 -10.38; Cu 2.52 -3.21 -10.36; Cu -2.54 -3.21 -10.36; Cu 6.31 -4.06 -8.38; Mo 6.31 -3.48 8.87; Cu 3.77 3.20 -10.38; Cu -3.79 3.20 -10.38; Cu 5.03 0.88 -10.45; Cu -5.05 0.88 -10.45; Cu 5.03 -3.50 -10.45; Cu -5.05 -3.50 -10.45; Cu 6.31 -1.36 -10.48; Cu 6.31 3.02 -10.48"}, "run_times": ["relaxations with the learned potential PET-MAD, which propose the guest's sites, 3 runs (108 to 184 atoms): 103 to 186 s each on 16 vCPUs (AMD EPYC, Intel Xeon).", "r²SCAN relaxation, 4 runs (108 to 109 atoms): 95 to 259 s each on 8 vCPUs (AMD EPYC).", "r²SCAN single point, with a search for lower electronic states, in the DFT code, 8 runs (108 to 184 atoms): 354 to 2,312 s each on 16 vCPUs (AMD EPYC, AMD EPYC 9755, Intel Xeon).", "r²SCAN single point, with a search for lower electronic states, in the DFT code (108 atoms): 31 s on one H200.", "PBEsol stresses of the perfect crystal, for its lattice, in the DFT code (1 atoms): 4 s on 16 vCPUs (AMD EPYC).", "PBEsol single point, with a search for lower electronic states, in the DFT code, 2 runs (108 atoms): 319 to 424 s each on 8 vCPUs (AMD EPYC).", "RPBE stresses of the perfect crystal, for its lattice, in the DFT code (1 atoms): 5 s on 16 vCPUs (AMD EPYC).", "RPBE single point, with a search for lower electronic states, in the DFT code, 2 runs (108 atoms): 466 to 614 s each on 8 vCPUs (AMD EPYC).", "r²SCAN relaxation, 8 runs (184 atoms): 226 to 811 s each on 16 vCPUs (AMD EPYC, Intel Xeon).", "r²SCAN relaxation, 6 runs (184 to 185 atoms): 12 to 21 s each on one H100.", "r²SCAN single point, with a search for lower electronic states, in the DFT code, 4 runs (184 to 185 atoms): 54 to 79 s each on one H100.", "PBEsol single point, with a search for lower electronic states, in the DFT code, 5 runs (184 to 185 atoms): 25 to 37 s each on one H100.", "RPBE single point, with a search for lower electronic states, in the DFT code, 5 runs (184 to 185 atoms): 27 to 39 s each on one H100."]}